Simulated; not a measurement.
{"material": "amorphous Nb₁₆La₁₄Te₇₀ oxide", "family": "optical oxide films and glasses", "design": {"base": "Te", "second": "Nb", "second_percent": 16, "third": "La", "third_percent": 14, "fourth": null, "fourth_percent": 0}, "nominal_atomic_percent": {"La": 4.65, "Nb": 5.32, "O": 66.78, "Te": 23.26}, "method": "One cell of this glass, which learned potentials quenched from the melt and DFT then relaxed. One cell's values scatter about the glass's. Springs kept the hot anions from pairing. So fast a quench leaves more disorder than a real glass has, and the composition may really crystallise or unmix. VASP then calculated the cells in r²SCAN+rVV10 at one k-point, without spin. A cell counts as relaxed if no force is over 0.15 eV/Å. A learned potential proposes how the ions follow a strain or a field, and directions in which it slides are pinned. That can leave one cell's modulus a fifth too high. The moduli are Voigt's averages, an upper bound. Neighbours are counted within 1.32 times the cation's usual distance to its three nearest anions, and their means are over the cations. The mean bond length averages each kind of bond's median. The formation energy is from the elements' crystals and molecules, whose runs had their own cutoff and k-meshes, with no correction. The electrons' responses are plain r²SCAN's. The spectrum is of independent electrons on a finer mesh, with the empty bands raised by HSE06's shift. Tauc's line is fitted where α is 30,000 to 200,000 per cm, and no gap is given where it ends well below the cells' lowest transitions. The index is at 633 nm, from ε∞ in a finite field, with that spectrum's dispersion.", "check_against_measurements": {"summary": "Against measurements on dense films and bulk glasses of oxides and oxynitrides, this method's mean error, and its root-mean-square error in a change, were: density 1% low and 5% (45 cases); Young's modulus 18% low and 21% (29 cases); index 1% high and 3% (34 cases); dielectric constant κ 3% low and 37% (76 cases); Tauc gap 13% low and 23% (31 cases, and 1 with no value). Over amorphous materials of all sorts, they were 1% high and 2% for 50 bond lengths, and 1% high and 13% for 53 coordination numbers. No formation energy or thermal conductivity was compared.", "properties": {"density": {"bar": "met", "least_change_taken_as_resolved": "12%"}, "Young's modulus": {"bar": "missed, with an error in a change of 21% (23% among films), against a bar of 11% and 64% for predicting no change", "least_change_taken_as_resolved": "26%"}, "refractive index": {"bar": "missed, with an error in a change of 4.1% among films, against a bar of 3.5% and 19% for predicting no change", "least_change_taken_as_resolved": "7%"}, "dielectric constant κ": {"bar": "missed, with an error in a change of 37% (45% among films), against a bar of 15% and 90% for predicting no change", "least_change_taken_as_resolved": "57%"}, "Tauc gap": {"bar": "missed, with an error in a change of 23%, against a bar of 9% and 39% for predicting no change", "least_change_taken_as_resolved": "26%"}, "mean bond length": {"bar": "missed, with an error in a change of 2.7% among films, against a bar of 2% and 22% for predicting no change", "least_change_taken_as_resolved": "4%"}, "mean coordination number": {"bar": "missed, with an error in a change of 13% (15% among films), against a bar of 10% and 69% for predicting no change", "least_change_taken_as_resolved": "17%"}}}, "atoms_in_the_cell": {"La": 5, "Nb": 5, "O": 66, "Te": 23}, "density_g_per_cm3": 5.259, "youngs_modulus_gpa": 51.178, "mean_coordination": 4.848, "mean_bond_length_angstrom": 2.099, "formation_energy_ev_per_atom": -1.79, "static_dielectric_constant": 20.238, "refractive_index": 2.084, "tauc_gap_ev": 3.914, "bulk_modulus_gpa": 35.59, "shear_modulus_gpa": 20.303, "electronic_dielectric_constant": 4.123, "hse06_gap_between_levels_at_gamma_ev": 3.879, "failures": [], "structure_from_the_learned_potential": {"cubic_cell_side_angstrom": 11.629, "positions_angstrom": {"La": [[9.905, 3.307, 2.947], [11.293, 0.128, 4.65], [5.821, 4.334, 9.238], [9.879, 3.46, 10.279], [5.378, 9.427, 5.911]], "Nb": [[0.033, 6.695, 8.772], [8.739, 7.116, 0.011], [5.925, 10.854, 2.372], [3.634, 0.987, 4.273], [7.837, 1.04, 4.917]], "O": [[7.857, 2.931, 5.65], [3.986, 11.218, 5.374], [6.29, 9.815, 0.814], [11.609, 5.08, 2.962], [11.574, 9.092, 4.696], [7.383, 7.941, 10.57], [2.523, 0.761, 10.401], [11.587, 0.675, 11.345], [2.014, 6.608, 2.967], [3.181, 2.113, 5.969], [8.502, 3.077, 0.937], [11.022, 4.91, 5.604], [7.323, 7.704, 6.061], [7.531, 1.116, 8.581], [1.976, 2.42, 0.938], [8.376, 5.261, 3.911], [0.947, 2.894, 9.981], [1.932, 0.783, 3.782], [3.456, 5.234, 10.12], [11.417, 1.612, 2.324], [9.312, 0.958, 6.343], [0.517, 9.138, 0.361], [5.851, 6.515, 8.125], [4.476, 5.664, 3.384], [9.178, 8.029, 3.702], [0.954, 5.64, 7.696], [7.75, 6.752, 1.625], [3.802, 2.798, 8.7], [5.791, 0.058, 10.367], [6.718, 0.92, 1.213], [3.938, 8.879, 7.72], [1.688, 7.79, 9.1], [11.586, 2.448, 5.081], [10.527, 6.67, 1.032], [3.862, 4.388, 1.01], [9.379, 8.955, 0.799], [1.875, 4.738, 5.083], [0.58, 10.338, 9.413], [5.334, 9.393, 3.387], [5.739, 1.643, 5.071], [4.228, 7.72, 10.184], [5.467, 3.477, 6.861], [6.509, 2.645, 10.781], [7.223, 2.664, 3.291], [0.29, 11.207, 6.874], [5.917, 5.561, 11.26], [9.317, 10.076, 5.741], [9.29, 1.135, 3.826], [10.516, 3.472, 7.641], [7.1, 11.379, 6.369], [7.141, 11.287, 3.701], [4.316, 2.917, 3.49], [9.953, 6.144, 8.001], [11.613, 5.542, 10.327], [4.403, 0.273, 2.591], [2.158, 9.288, 2.71], [11.359, 10.655, 2.436], [7.982, 10.441, 10.303], [3.559, 8.001, 4.97], [8.843, 5.541, 10.803], [6.717, 9.293, 8.155], [10.201, 1.151, 9.307], [10.946, 3.901, 0.72], [11.323, 8.454, 7.543], [10.258, 7.954, 10.171], [8.131, 4.148, 8.551]], "Te": [[0.283, 5.488, 0.685], [10.489, 9.64, 11.056], [1.133, 9.735, 7.66], [6.217, 9.643, 10.476], [7.429, 7.548, 7.976], [6.182, 3.53, 4.811], [7.506, 0.851, 10.546], [4.54, 1.823, 7.255], [3.51, 7.225, 8.485], [4.199, 6.173, 11.586], [0.292, 8.884, 2.332], [0.625, 3.575, 6.403], [10.017, 8.382, 5.51], [3.581, 7.849, 3.138], [7.614, 6.897, 3.516], [0.471, 0.853, 9.426], [0.674, 6.058, 4.417], [3.231, 4.362, 2.818], [6.666, 2.834, 1.254], [2.736, 2.608, 10.721], [9.148, 4.658, 7.031], [8.592, 11.377, 7.609], [1.083, 0.72, 1.352]]}}, "structure_relaxed_by_dft": {"cubic_cell_side_angstrom": 11.759, "positions_angstrom": {"La": [[10.123, 3.342, 2.939], [11.427, 0.16, 4.717], [5.877, 4.42, 9.314], [9.61, 3.65, 10.459], [5.326, 9.393, 6.01]], "Nb": [[11.656, 6.795, 8.788], [8.755, 7.336, 0.029], [6.002, 10.966, 2.428], [3.723, 0.972, 4.434], [7.958, 1.03, 4.906]], "O": [[7.964, 2.941, 5.612], [4.129, 11.295, 5.467], [6.212, 10.018, 0.783], [11.739, 5.135, 2.905], [11.6, 9.221, 4.659], [7.307, 8.132, 10.797], [2.749, 0.66, 10.738], [0.179, 0.675, 11.629], [2.007, 6.648, 2.944], [3.328, 2.04, 6.171], [8.63, 3.123, 1.014], [11.054, 4.993, 5.534], [7.446, 7.793, 6.215], [7.781, 1.014, 8.626], [2.292, 2.348, 1.1], [8.537, 5.29, 3.805], [1.491, 2.914, 10.325], [2.002, 0.739, 3.972], [3.498, 5.088, 10.375], [11.743, 1.674, 2.411], [9.362, 0.843, 6.368], [0.47, 9.286, 0.349], [5.945, 6.582, 8.21], [4.404, 5.765, 3.46], [9.241, 8.073, 3.746], [0.799, 5.737, 7.685], [7.783, 6.918, 1.654], [4.073, 2.705, 8.895], [5.88, 0.171, 10.416], [6.817, 0.946, 1.141], [3.829, 8.781, 7.771], [1.614, 7.763, 9.25], [11.648, 2.508, 5.115], [10.555, 6.709, 0.954], [4.009, 4.395, 1.157], [9.5, 9.089, 0.755], [1.78, 4.817, 5.121], [0.335, 10.435, 9.534], [5.544, 9.526, 3.474], [5.86, 1.64, 5.102], [4.185, 7.657, 10.301], [5.589, 3.449, 6.921], [6.919, 2.741, 10.75], [7.236, 2.697, 3.259], [0.179, 11.293, 6.941], [5.973, 5.568, 11.382], [9.37, 10.137, 5.755], [9.446, 1.216, 3.862], [10.487, 3.584, 7.554], [7.131, 11.43, 6.342], [7.332, 11.493, 3.63], [4.332, 2.984, 3.662], [9.94, 6.252, 7.987], [11.593, 5.6, 10.338], [4.524, 0.306, 2.737], [2.118, 9.29, 2.672], [11.565, 10.823, 2.476], [7.966, 10.539, 10.388], [3.535, 8.098, 4.942], [8.805, 5.822, 10.816], [6.652, 9.399, 8.228], [10.722, 1.78, 9.677], [11.04, 3.965, 0.632], [11.439, 8.542, 7.582], [10.324, 8.143, 10.246], [8.128, 4.285, 8.512]], "Te": [[0.189, 5.572, 0.52], [10.627, 9.808, 11.134], [1.014, 9.916, 7.854], [6.199, 9.811, 10.6], [7.466, 7.683, 8.121], [6.258, 3.519, 4.853], [7.638, 0.816, 10.591], [4.74, 1.787, 7.397], [3.392, 7.206, 8.64], [4.253, 6.13, 11.744], [0.246, 9.024, 2.318], [0.471, 3.686, 6.433], [10.111, 8.461, 5.518], [3.533, 7.843, 3.129], [7.719, 6.91, 3.537], [0.71, 1.126, 9.809], [0.604, 6.103, 4.374], [3.245, 4.374, 2.894], [6.802, 2.827, 1.263], [3.207, 2.44, 11.088], [9.133, 4.782, 7.001], [8.6, 11.322, 7.543], [1.263, 0.705, 1.505]]}}, "run_times": ["melt and quench on the learned potential PET-MAD-S 1.6 (with VASP's single points, to correct its pressure), 6 runs (99 to 102 atoms): 7,087 to 9,715 s each on 4 vCPUs (AMD EPYC).", "r²SCAN+rVV10 relaxation in VASP, 6 runs (99 to 102 atoms): 930 to 3,116 s each on 16 vCPUs (AMD EPYC).", "r²SCAN response to a field in VASP, 4 runs (99 to 102 atoms): 1,718 to 4,514 s each on 16 vCPUs (AMD EPYC, Intel Xeon).", "r²SCAN+rVV10 force constants in VASP, 4 runs (99 to 102 atoms): 677 to 1,627 s each on 16 vCPUs (AMD EPYC, Intel Xeon).", "r²SCAN+rVV10 elastic constants in VASP, 6 runs (99 to 102 atoms): 1,131 to 2,164 s each on 16 vCPUs (AMD EPYC, Intel Xeon).", "HSE06 levels in VASP, 4 runs (99 to 102 atoms): 267 to 461 s each on 16 vCPUs (AMD EPYC, Intel Xeon).", "r²SCAN optical spectrum in VASP, 4 runs (99 to 102 atoms): 620 to 1,788 s each on 16 vCPUs (AMD EPYC, Intel Xeon)."]}